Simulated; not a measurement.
{"material": "C2/m CoGe(100) on P6₃/mmc La(0001)", "family": "joints between two conductors", "design": {"substrate": "La", "film": "CoGe", "fit": 1}, "method": "One abrupt interface between two stoichiometric slabs in vacuum, at 0 K, with the film strained to the substrate. Indices are on the axes of each space group's standard setting. Each crystal was relaxed beforehand in r²SCAN+rVV10 in VASP. The learned potential PET-MAD ranked its faces and endings, and with D3 chose the arrangement, and but for magnetic metals and some other magnets set the film's thinning and inner displacements and each slab's far face, which DFT holds as they are. r²SCAN+rVV10 in our DFT code (PAW, 480 eV, dipole correction) relaxed up to 6 Å on each side of the interface, and the same atoms of each slab alone, for up to three pairs of endings. The values are those of the pair whose joined cell has the lowest energy in that DFT, once their unlike far faces are allowed for. The joined cells have the same atoms, and what one far face costs more than another is taken from single points of the same method, on slabs as wide as one repeat of the ending, which have those far faces, as the potential relaxed them, under the same top.", "check_against_measurements": {"summary": "The works were compared with published values for 30 pairs. The 6 pairs of solid elements, whose values rest on estimated surface energies, were 0.27 J/m² off (root mean square), but the 24 of a metal on a carbide, nitride or boride, mostly measured as liquid drops and then raised by 28% (the median by which the solid metals' calculated surface energies exceed their liquids' measured surface tensions), were 1.3 J/m² too high on average, and their differences hardly beat predicting none (1.15 against 1.26 J/m²). The work functions of 41 faces, nearly all of elements, were 0.31 eV off, and 0.11 eV too low on average. Works between other compounds, and the distance, are unchecked. About a fifth of the library was added after this comparison: most of its magnets, ordered alloys and semimetals, every crystal of over 24 atoms, and those with Pr, Nd or a noble gas.", "properties": {"work of separation": {"bar": "missed, with an error in a change of 1.18 J/m², against a bar of 0.45 and 1.44 for predicting no change", "least_change_taken_as_resolved": "1.45 J/m²"}, "contact potential": {"bar": "missed, with an error in a change of 0.41 eV, against a bar of 0.30 and 0.82 for predicting no change", "least_change_taken_as_resolved": "0.45 eV"}}}, "warnings": ["Nothing tests how far the two crystals would react in time, or whether this interface could be grown. Other faces, endings or oxygen contents can give very different values."], "caution": "Some of these results are doubtful; see the notes after them.", "substrate": {"formula": "La", "space_group": "P6_3/mmc", "lattice_lengths_A": [3.75, 3.75, 11.956], "face": "(0001)", "cells_in_the_ending": 1, "outer_planes_before_relaxing": "La, La at 3.0 Å", "bare_work_function_eV": 3.34}, "film": {"formula": "CoGe", "space_group": "C2/m", "lattice_lengths_A": [11.555, 3.704, 4.861], "face": "(100)", "cells_in_the_ending": 1, "outer_planes_before_relaxing": "CoGe, CoGe at 1.4 Å, Ge at 2.8 Å", "on_the_relaxed_bare_face": "each element's outermost atom lies at a depth of 0.0 Å for Ge and 0.4 Å for Co", "note": "The lattice lengths are the unstrained crystal's, and the bare levels the strained film's.", "bare_work_function_eV": 4.75}, "fit": "4 cells of CoGe(100) on 6 of La(0001), with [010] along [11-20], in 73.1 Å² and 120 atoms; the film is strained by +1.2% and +0.2% in the plane and −0.7% along its normal", "values": {"work_of_separation_J_per_m2": 3.06, "shortest_distance_across_A": 2.66, "contact_potential_eV": 1.41}, "standard_errors": {}, "definitions": {"work_of_separation_J_per_m2": "The energy to part the interface into two relaxed slabs, with the film still strained.", "shortest_distance_across_A": "The shortest distance between an atom of the substrate and one of the film.", "contact_potential_eV": "The film's work function less the substrate's, on the bare faces that join."}, "search": ["the learned potential PET-MAD, with D3's dispersion, relaxed 32 placings of 2 pairs of endings, and has a work of separation of 3.15 J/m² for this one", "La ends, before relaxing and in one cell of its face, in La, La at 3.0 Å", "CoGe ends, before relaxing and in one cell of its face, in CoGe, CoGe at 1.4 Å, Ge at 2.8 Å"], "other_endings": ["in the same DFT with CoGe ending in Ge, Co₂ at 0.8 Å, Ge at 1.6 Å, CoGe at 3.0 Å, which ranks 0.13 J/m² behind: contact potential +1.34 eV and work of separation 3.08 J/m², with a bare work function of 4.68 eV for CoGe and Co–La nearest across (its joined cell's furthest atom, of La, moved 1.18 Å)"], "bonding": "shortest distance across 2.66 Å (Co–La, the film's atom first); contacts within 1.17 times their covalent radii and 0.7 Å of both atoms' shortest: Co–La 16.4 per nm² at 2.66–3.17 Å, Ge–La 24.6 per nm² at 3.06–3.78 Å", "structure": {"cell_A": [[3.75, 0.0, 0.0], [-0.0, 19.487, 0.0], [0.0, 0.0, 40.32]], "symbols": "La La La La La La La La La La La La La La La La La La La La La La La La Ge Co Co Ge Ge Co Co Ge Ge Co Co Ge Ge Co Co Ge Ge Co Co Ge Ge Co Co Ge Ge Co Co Ge Ge Co Co Ge Ge Co Co Ge Ge Co Co Ge Ge Co Co Ge Ge Co Co Ge Ge Co Co Ge Ge Co Co Ge Ge Co Co Ge Ge Co Co Ge Ge Co Co Ge Ge Co Co Ge Ge Co Co Ge Ge Co Co Ge Ge Co Co Ge Ge Co Co Ge Ge Co Co Ge Ge Co Co Ge", "substrate_atoms": 24, "positions_from_the_learned_potential_A": [[0.0, 2.16, 7.12], [0.01, 19.48, 9.89], [1.42, 1.08, 12.98], [2.62, 0.3, 16.33], [1.88, 5.41, 7.12], [1.89, 3.24, 9.89], [3.66, 4.52, 12.8], [2.1, 3.67, 15.5], [0.0, 8.65, 7.12], [0.01, 6.48, 9.89], [1.17, 7.66, 13.04], [2.55, 6.6, 15.91], [1.88, 11.9, 7.12], [1.89, 9.73, 9.89], [3.24, 10.56, 12.91], [2.32, 10.33, 16.39], [0.0, 15.15, 7.12], [0.01, 12.98, 9.89], [2.3, 14.54, 12.5], [0.59, 12.99, 14.44], [1.88, 18.4, 7.12], [1.89, 16.23, 9.89], [0.45, 17.58, 13.39], [2.45, 15.49, 16.41], [0.5, 12.26, 33.2], [2.37, 11.09, 32.52], [2.37, 13.48, 32.56], [0.5, 9.82, 31.88], [2.38, 12.32, 30.5], [2.38, 9.88, 30.35], [0.5, 13.28, 29.21], [0.5, 10.85, 29.07], [2.38, 13.36, 27.78], [0.5, 12.11, 26.98], [0.5, 9.68, 26.99], [2.38, 10.86, 26.19], [0.5, 13.35, 24.9], [0.5, 10.9, 24.75], [2.38, 9.4, 23.56], [2.38, 11.83, 23.42], [0.51, 9.44, 22.12], [2.39, 13.07, 21.37], [2.38, 10.64, 21.33], [0.51, 11.87, 20.57], [2.41, 9.4, 19.35], [2.4, 11.92, 19.09], [0.54, 10.47, 18.38], [0.52, 12.86, 17.68], [0.5, 17.13, 33.2], [2.37, 15.96, 32.52], [2.37, 18.35, 32.56], [0.5, 14.69, 31.88], [2.38, 17.19, 30.5], [2.38, 14.75, 30.35], [0.5, 18.15, 29.21], [0.5, 15.72, 29.07], [2.38, 18.23, 27.78], [0.5, 16.98, 26.98], [0.5, 14.55, 26.99], [2.38, 15.73, 26.19], [0.5, 18.22, 24.9], [0.5, 15.78, 24.75], [2.38, 14.27, 23.56], [2.38, 16.7, 23.42], [0.51, 14.34, 22.13], [2.38, 17.94, 21.38], [2.39, 15.51, 21.3], [0.52, 16.74, 20.56], [2.4, 14.25, 19.31], [2.42, 16.8, 19.08], [0.54, 15.28, 18.35], [0.58, 17.68, 17.71], [0.5, 2.51, 33.2], [2.37, 1.34, 32.52], [2.37, 3.74, 32.56], [0.5, 0.07, 31.88], [2.38, 2.58, 30.5], [2.38, 0.14, 30.35], [0.5, 3.54, 29.21], [0.5, 1.1, 29.07], [2.38, 3.62, 27.78], [0.5, 2.37, 26.98], [0.5, 19.42, 26.99], [2.38, 1.12, 26.19], [0.5, 3.61, 24.9], [0.5, 1.16, 24.75], [2.38, 19.15, 23.56], [2.38, 2.09, 23.42], [0.49, 19.21, 22.13], [2.36, 3.34, 21.32], [2.35, 0.91, 21.32], [0.47, 2.13, 20.56], [2.37, 19.15, 19.34], [2.32, 2.18, 19.05], [0.48, 0.63, 18.34], [0.4, 3.0, 17.78], [0.5, 7.39, 33.2], [2.37, 6.22, 32.52], [2.37, 8.61, 32.56], [0.5, 4.94, 31.88], [2.38, 7.45, 30.5], [2.38, 5.01, 30.35], [0.5, 8.41, 29.21], [0.5, 5.97, 29.07], [2.38, 8.49, 27.78], [0.5, 7.24, 26.98], [0.5, 4.8, 26.99], [2.38, 5.99, 26.19], [0.5, 8.48, 24.9], [0.5, 6.03, 24.75], [2.38, 4.53, 23.56], [2.38, 6.96, 23.42], [0.49, 4.58, 22.11], [2.38, 8.18, 21.36], [2.37, 5.75, 21.28], [0.5, 6.96, 20.54], [2.35, 4.59, 19.16], [2.39, 7.01, 19.05], [0.46, 5.47, 17.92], [0.54, 8.05, 17.84]], "relaxed_positions_A": [[0.0, 2.16, 7.12], [0.01, 19.48, 9.89], [2.85, 0.92, 12.85], [3.22, 0.49, 16.72], [1.88, 5.41, 7.12], [1.89, 3.24, 9.89], [3.59, 4.62, 12.63], [1.44, 3.38, 14.9], [0.0, 8.65, 7.12], [0.01, 6.48, 9.89], [1.51, 7.61, 13.64], [3.21, 5.8, 16.69], [1.88, 11.9, 7.12], [1.89, 9.73, 9.89], [3.54, 10.38, 12.79], [3.17, 10.28, 16.61], [0.0, 15.15, 7.12], [0.01, 12.98, 9.89], [3.25, 15.35, 12.7], [1.37, 12.88, 14.06], [1.88, 18.4, 7.12], [1.89, 16.23, 9.89], [1.15, 17.84, 13.91], [3.16, 15.27, 16.65], [1.3, 12.25, 33.52], [3.17, 11.08, 32.83], [3.17, 13.48, 32.88], [1.3, 9.81, 32.2], [3.17, 12.32, 30.81], [3.18, 9.87, 30.66], [1.3, 13.28, 29.53], [1.3, 10.84, 29.38], [3.17, 13.36, 28.09], [1.3, 12.1, 27.3], [1.3, 9.67, 27.3], [3.17, 10.86, 26.51], [1.3, 13.34, 25.21], [1.3, 10.9, 25.07], [3.17, 9.4, 23.87], [3.17, 11.83, 23.73], [1.3, 9.41, 22.41], [3.18, 13.03, 21.66], [3.18, 10.61, 21.61], [1.3, 11.84, 20.87], [3.18, 9.38, 19.62], [3.18, 11.9, 19.34], [1.3, 10.44, 18.63], [1.3, 12.8, 17.83], [1.3, 17.13, 33.52], [3.17, 15.95, 32.83], [3.17, 18.35, 32.88], [1.3, 14.68, 32.2], [3.17, 17.19, 30.81], [3.18, 14.75, 30.66], [1.3, 18.15, 29.53], [1.3, 15.71, 29.38], [3.17, 18.23, 28.09], [1.3, 16.98, 27.3], [1.3, 14.54, 27.3], [3.17, 15.73, 26.51], [1.3, 18.22, 25.21], [1.3, 15.77, 25.07], [3.17, 14.27, 23.87], [3.17, 16.7, 23.73], [1.3, 14.3, 22.41], [3.17, 17.9, 21.67], [3.18, 15.47, 21.58], [1.3, 16.71, 20.87], [3.18, 14.22, 19.59], [3.18, 16.78, 19.34], [1.3, 15.26, 18.64], [1.31, 17.65, 17.92], [1.3, 2.51, 33.52], [3.17, 1.34, 32.83], [3.17, 3.73, 32.88], [1.3, 0.07, 32.2], [3.17, 2.57, 30.81], [3.18, 0.13, 30.66], [1.3, 3.53, 29.53], [1.3, 1.1, 29.38], [3.17, 3.61, 28.09], [1.3, 2.36, 27.3], [1.3, 19.41, 27.3], [3.17, 1.11, 26.51], [1.3, 3.6, 25.21], [1.3, 1.16, 25.07], [3.17, 19.14, 23.87], [3.17, 2.08, 23.73], [1.3, 19.15, 22.42], [3.17, 3.29, 21.68], [3.17, 0.86, 21.64], [1.3, 2.09, 20.91], [3.18, 19.1, 19.65], [3.18, 2.13, 19.42], [1.3, 0.66, 18.67], [1.3, 3.05, 17.99], [1.3, 7.38, 33.52], [3.17, 6.21, 32.83], [3.17, 8.6, 32.88], [1.3, 4.94, 32.2], [3.17, 7.44, 30.81], [3.18, 5.0, 30.66], [1.3, 8.4, 29.53], [1.3, 5.97, 29.38], [3.17, 8.48, 28.09], [1.3, 7.23, 27.3], [1.3, 4.8, 27.3], [3.17, 5.98, 26.51], [1.3, 8.47, 25.21], [1.3, 6.03, 25.07], [3.17, 4.53, 23.87], [3.17, 6.96, 23.73], [1.3, 4.57, 22.41], [3.17, 8.16, 21.67], [3.17, 5.73, 21.57], [1.3, 6.96, 20.85], [3.17, 4.47, 19.59], [3.18, 7.06, 19.34], [1.3, 5.48, 18.59], [1.31, 8.0, 17.98]], "largest_force_eV_per_A": 0.052}, "notes_on_the_results": {"warnings": ["The joined cell has rearranged, moving an atom of La in La by 2.4 Å, and another search could end elsewhere.", "In the joined cell, through much of the slab of La, some distances between neighbours have changed by about 0.7 Å beyond any strain, so it may no longer have the structure that is named.", "The comparison with measurements ranked the pairs of endings by their works of separation less the learned potential's costs of cutting their faces, and wasn't repeated with this ranking."]}, "run_times": ["structure search with the learned potential PET-MAD and D3 (120 atoms): 284 s on 16 vCPUs (AMD EPYC).", "r²SCAN+rVV10 relaxation of a slab in our DFT code, 6 runs (96 to 120 atoms): 322 to 3,831 s each on 16 vCPUs (AMD EPYC, Intel Xeon).", "r²SCAN+rVV10 single point of a slab in our DFT code, 4 runs (96 to 120 atoms): 241 to 527 s each on 16 vCPUs (AMD EPYC, Intel Xeon).", "r²SCAN+rVV10 relaxation of a slab in our DFT code (24 atoms): 230 s on 16 vCPUs (AMD EPYC).", "r²SCAN+rVV10 single point of a slab in our DFT code (24 atoms): 69 s on 16 vCPUs (AMD EPYC).", "r²SCAN+rVV10 single points of two or three slabs that differ in their far faces, for the ranking, in our DFT code (24 to 32 atoms): 393 s on 16 vCPUs (Intel Xeon)."]}